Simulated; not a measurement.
{"material": "A free film of α-PbO₂-type (Pbcn) SnO2 with (110) faces, 2 layers of cations thick, at its crystal's own lattice, bare", "series": ["A free film of a compound in the phase α-PbO₂-type (Pbcn) with (110) faces, 2 layers of cations thick, at its crystal's own lattice, bare. What changes is the compound.", "A free film of α-PbO₂-type (Pbcn) SnO2 with (110) faces, at its crystal's own lattice, bare. What changes is the thickness."], "method": "Plane-wave PAW DFT in VASP 6.6.1, with static nuclei and a 600 eV cutoff, on a neutral periodic film of Sn8O16 with 14 Å of vacuum and a dipole correction. It was cut from the crystal's r²SCAN+rVV10 structure (indexed on a cell of 4.724, 5.730 and 5.230 Å at 90.0°, 90.0° and 90.0°), with a face of 5.230 × 7.427 Å at 90.0°. Energies are on a 2×2 k-mesh that is shifted off Γ. Levels are on a 4×2 one with Γ, which can miss a band's edge, and so are HSE06's energies, as differences from r²SCAN+rVV10's. One-shot HSE06 is HSE06's energy and levels on r²SCAN+rVV10's orbitals, without self-consistency. There is no vibrational energy, substrate or electrode. The learned potential PET-MAD, with an electrostatic term of ours, relaxed 393 arrangements of a face on 2 cuts of the crystal, with the inside held, and then 15 whole films. With its steps, r²SCAN+rVV10 relaxed 1 structure. No larger cell was searched, and no other phase unless the film fell into it. Every atom was free, with no symmetry. The other functionals' values are single points on that structure and on its crystal's. By our own marks, a film keeps its phase if at most a twentieth of its middle layers' bonds break, as few are new, and as vectors they lie within 0.35 Å of the crystal's on average. A bond that moves by over 1.2 Å counts as broken.", "known_errors": ["r²SCAN+rVV10's bare surface energies, as means over Wulff shapes, against 17 measured on oxides, nearly all by calorimetry on powders: 28% off on average (our mark is 25%), and 7 are too large in size; the changes between them are 79% off (mark 50%), and 37 of 49 go the right way. This missed our marks. The measurements disagree too: monoclinic ZrO2 has 3.45 J/m² by its heat of solution (Radha et al., 2009), and 1.93 by that of adsorbing water (Drazin and Castro, 2015).", "r²SCAN+rVV10's shifts of the outer atoms, against 18 from diffraction on TiO2, Al2O3, MgO and ZnO: 64% off on average (our mark is 40%), and 12 are too large in size; 16 of 18 have the right sign. This missed our marks.", "The crystals' ionisation energies in HSE06, one-shot or self-consistent, against 9 from photoemission on oxides and GaN: 7% off on average (our mark is 10%), and 3 are too large in size; the changes between them are 71% off (mark 50%), and 24 of 27 go the right way. This missed our marks.", "A search with twice the effort, from another seed, found a lower form, by over 0.02 J/m², in 0 of 40 bare films that keep their phase. The largest gain was 0.00 J/m², or 0% of their mean surface energy.", "The records give the forms so found, but a film with no such start may have missed as much.", "In PBEsol, Quantum ESPRESSO's energies for each area differ from VASP's by 1.1% on average, in 82 of our bare films.", "On average over the 16 of our bare SnO2 films that had both, one-shot HSE06 differs from self-consistent HSE06 by 1.1% in the energy for each area, +0.05 eV (+0.6%) in the ionisation energy and +0.01 eV (+0.5%) in the gap."], "thickness_at_the_crystal's_density_nm": 0.73, "r²SCAN+rVV10_phase": "Of the 36 bonds that its middle has as cut, it has broken 0, and it has made 0 new. As vectors they lie 0.19 Å from the crystal's. The coordination there is 5.4. So it keeps its phase.", "energies": {"about": "The film's energy over that of its crystal, for the area of its two faces, so it's their mean.", "surface_energy_J_per_m2": {"r²SCAN+rVV10": 1.631, "r²SCAN": 1.428, "PBEsol": 1.272, "LDA": 1.449, "one-shot HSE06": 1.314, "HSE06": 1.304, "spread_as_percent_of_the_main_value": 22}, "the_compound's_usual_phase": "rutile (P4₂/mnm)", "the_film's_energy_over_that_phase's_crystal_meV_per_cation": {"r²SCAN+rVV10": 1029.4, "r²SCAN": 915.9, "PBEsol": 813.0, "LDA": 914.8, "one-shot HSE06": 855.9, "HSE06": 849.5}, "its_own_crystal's_part_of_that_meV_per_cation": {"r²SCAN+rVV10": 41.3, "r²SCAN": 50.4, "PBEsol": 42.4, "LDA": 36.8, "one-shot HSE06": 59.5, "HSE06": 59.1}}, "r²SCAN+rVV10_stress": {"about": "The film's stress beyond its crystal's, as the mean of its two faces. It's positive where a face would shrink, and x is along the cell's first axis.", "surface_stress_N_per_m": {"xx": -2.31, "yy": -1.23, "xy": 0.0}}, "levels_eV": {"the_top's_vacuum_over_the_bottom's": {"r²SCAN+rVV10": 0.0, "r²SCAN": 0.0, "PBEsol": 0.0, "LDA": 0.0, "HSE06": 0.0}, "about_the_edges": "Against the vacuum beside each face. The film's own edges are its last filled and first empty levels, wherever in the film they lie. The crystal's edges are those of the bulk, placed by the mean potential at the middle layers' cations, so they leave out surface states and confinement.", "the_film's_own_edges": {"r²SCAN+rVV10": {"top": {"ionisation_energy": 7.6, "electron_affinity": 5.62}, "bottom": {"ionisation_energy": 7.6, "electron_affinity": 5.62}, "gap": 1.99}, "one-shot HSE06": {"top": {"ionisation_energy": 8.48, "electron_affinity": 5.42}, "bottom": {"ionisation_energy": 8.48, "electron_affinity": 5.42}, "gap": 3.06}, "HSE06": {"top": {"ionisation_energy": 8.42, "electron_affinity": 5.37}, "bottom": {"ionisation_energy": 8.41, "electron_affinity": 5.37}, "gap": 3.05}}, "the_crystal's_edges": {"r²SCAN+rVV10": {"top": {"ionisation_energy": 8.09, "electron_affinity": 5.99}, "bottom": {"ionisation_energy": 8.09, "electron_affinity": 5.99}, "gap": 2.1}, "one-shot HSE06": {"top": {"ionisation_energy": 8.94, "electron_affinity": 5.77}, "bottom": {"ionisation_energy": 8.94, "electron_affinity": 5.77}, "gap": 3.17}, "HSE06": {"top": {"ionisation_energy": 8.9, "electron_affinity": 5.73}, "bottom": {"ionisation_energy": 8.9, "electron_affinity": 5.73}, "gap": 3.17}}}, "r²SCAN+rVV10_structure": {"about": "Coordinations are Hoppe's effective ones, with their weighted bond lengths. An anion's charge is Bader's, with its hydrogens'. A face's anions are those down to 1.2 Å under its outer layer of cations.", "space_group_within_0.05_A": "P2_1/c", "its_cut_leaves_two_like_faces": true, "the_crystal": {"coordination": 6.0, "bond_A": 2.063, "bader_charge_e": 2.6, "anions": ["8 O on 3 cations at 2.07 Å, -1.30 e"]}, "layers_of_cations_from_the_top": {"coordination": [5.4, 5.4], "bond_A": [2.041, 2.041], "bader_charge_e": [2.52, 2.53]}, "spacings_between_them_A": [3.58], "their_changes_from_the_crystal's_percent": [-1.8], "each_face's_anions_and_any_foreign_ones_inside": {"top": ["2 O on 2 cations at 1.98 Å, -1.19 e", "4 O on 3 cations at 2.06 Å, -1.27 e"], "bottom": ["2 O on 2 cations at 1.98 Å, -1.19 e", "4 O on 3 cations at 2.06 Å, -1.27 e"]}, "cell_A": [[5.23, 0.0, 0.0], [0.0, 7.427, 0.0], [0.0, 0.0, 20.1]], "fractional_positions": {"O": "0.5563 0.9449 0.6514; 0.9438 0.4449 0.6514; 0.0769 0.0738 0.6181; 0.4232 0.5739 0.6181; 0.5749 0.2633 0.5709; 0.9252 0.7633 0.5709; 0.4232 0.8981 0.5216; 0.0768 0.3981 0.5216; 0.9232 0.0533 0.4784; 0.5768 0.5533 0.4784; 0.4252 0.1881 0.4291; 0.0749 0.6881 0.4291; 0.5769 0.8776 0.3819; 0.9232 0.3776 0.3819; 0.0563 0.0066 0.3486; 0.4438 0.5065 0.3486", "Sn": "0.2658 0.8232 0.6103; 0.2343 0.3232 0.6103; 0.7441 0.0165 0.5678; 0.7559 0.5165 0.5678; 0.2441 0.9350 0.4322; 0.2559 0.4350 0.4322; 0.7658 0.1283 0.3897; 0.7343 0.6282 0.3897"}}, "run_times": ["a crystal's r²SCAN+rVV10 relaxation in VASP, with steps from PET-MAD, 2 runs (6 to 12 atoms): 398 to 861 s each on 16 vCPUs (AMD EPYC).", "a search of the faces with the learned potential PET-MAD, 3 runs (24 atoms): 99 to 136 s each on 16 vCPUs (AMD EPYC, Intel Xeon).", "a film's r²SCAN+rVV10 relaxation in VASP, with steps from PET-MAD (24 atoms): 302 s on 16 vCPUs (Intel Xeon).", "relaxations with the learned potential PET-MAD (24 atoms): 23 s on 8 vCPUs (AMD EPYC).", "a film's single points in VASP, in r²SCAN+rVV10, r²SCAN, PBEsol and the LDA, with Bader's charges by critic2 (24 atoms): 520 s on 16 vCPUs (AMD EPYC).", "a film's one-shot HSE06 single point in VASP, after one in r²SCAN+rVV10 (24 atoms): 430 s on 16 vCPUs (Intel Xeon).", "a film's HSE06 single point in VASP, after one in r²SCAN+rVV10 (24 atoms): 3,537 s on 32 vCPUs (AMD EPYC).", "a crystal's single points in VASP, in r²SCAN+rVV10, r²SCAN, PBEsol and the LDA, with Bader's charges by critic2 (12 atoms): 694 s on 8 vCPUs (AMD EPYC).", "a crystal's one-shot HSE06 single point in VASP, after one in r²SCAN+rVV10, 3 runs (6 to 12 atoms): 343 to 793 s each on 16 vCPUs (AMD EPYC).", "a crystal's HSE06 single point in VASP, after one in r²SCAN+rVV10, 2 runs (6 to 12 atoms): 9,553 to 16,166 s each on 32 vCPUs (AMD EPYC).", "a crystal's single points in VASP, in r²SCAN+rVV10, r²SCAN, PBEsol and the LDA, with Bader's charges by critic2, 2 runs (6 to 12 atoms): 265 to 864 s each on 16 vCPUs (Intel Xeon).", "a crystal's HSE06 single point in VASP, after one in r²SCAN+rVV10 (12 atoms): 7,518 s on 60 vCPUs (Intel Xeon)."]}